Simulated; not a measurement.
{"material": "amorphous SiO₂/largely crystalline HfO₂ with an oxide layer of 75% Li and 25% V", "family": "dipole layers between amorphous silica and largely crystalline hafnia", "design": {"dopant": "V", "codopant": "Li", "share": 75}, "added_cations_1e14_per_cm2": {"Li": 5.44, "V": 1.81}, "method": "Learned potentials made this structure. NEP89 quenched the two films, and PET-MAD relaxed them, and then, with every mass set to 25 u, melted the middle of the stack at 5000 K, held it at 3200 K for 4.5 ps, cooled it to 1400 K in 9 ps and then to 100 K, and relaxed it. r²SCAN at 500 eV (PAW, Γ point, dipole correction) then relaxed it for up to 12 steps, towards 0.12 eV/Å. Atoms tagged 0 stayed where the potentials put them, and those tagged 2 moved as one body. The undoped stacks' and crystalline oxides' values were calculated beforehand in the DFT code, with the same PAW files. A threshold shift is the vacuum step of a blank, which is the same stack with a layer of HfO₂, less this stack's.", "check_against_measurements": "This method missed its check: for six elements, differences between mean shifts were 0.32 V off, where 0.25 was allowed and predicting no change gives 0.44. That supports a large change's direction, and not its size. The other quantities are unchecked. No measured shift was compared for Li. No measured shift was compared for V.", "limits": "There is no silicon channel, gate metal or fixed charge, and the layer was put at the interface by hand. The potentials have no explicit long-range electrostatics. PET-MAD's energies favour large dipoles more than r²SCAN's do, so it probably exaggerates differences between layers. The slab's free faces can set its gap. The melt's height is fixed by an assumed volume for each oxide, which the added thickness mostly repeats.", "note": "This is one small glass. Its step scatters from glass to glass by 0.6 to 1.2 V, depending on the layer, so only the mean of many is a prediction. A state's shares are as the DFT code divides it among the atoms, and another division would give other shares.", "zero_of_the_shifts": "The blank only adds HfO₂ to HfO₂, which should shift nothing, yet its vacuum step lies 0.26 ± 0.05 V from that of the stack with no layer, for an unknown cause. So the zero of these shifts is unsure by about that much, and those from the blank were mostly more negative than the measured ones.", "threshold_shift_of_all_cells_V": {"mean": -0.813, "standard_error": 0.087, "cells": 126, "mean_from_the_stack_with_no_layer": -0.547}, "r2SCAN": {"vacuum_step_hafnia_less_silica_eV": 0.623, "slab_gap_eV": 2.762, "highest_filled_state_shares": {"O": 0.94, "Si": 0.0, "Hf": 0.05, "Li": 0.01, "V": 0.0}, "lowest_empty_state_shares": {"O": 0.27, "Si": 0.01, "Hf": 0.02, "Li": 0.01, "V": 0.69}, "threshold_shift_V": -2.529, "largest_force_left_eV_per_angstrom": 0.084, "dopants": {"Li": {"effective_coordination_number": 3.25, "oxygen_bond_angstrom": 1.958, "share_of_its_oxygens_on_Si": 0.37, "share_of_its_oxygens_on_Hf": 0.68}, "V": {"effective_coordination_number": 3.94, "oxygen_bond_angstrom": 1.734, "share_of_its_oxygens_on_Si": 0.11, "share_of_its_oxygens_on_Hf": 0.78}}, "Si_O_Si_bridges": 45, "oxygens_on_one_Si": 6, "O_O_bonds": 0}, "structure_from_the_learned_potentials": {"cell_angstrom": [10.5, 10.5, 28.0], "elements": "O O O O O Si O Si O O O O Si O Si O Si O Si O O O O Si O Si Si Si O Si O O O Si O Si Si O Si Si O O Si O O Si O Si O O O O O O O Si Si O O O O Si O O O O O O Si O O Si O Hf O O O O Hf Hf O O Hf O O Hf O O Hf O Hf O O O O O Hf O Hf O O O O O O O Hf O O O Hf Hf Hf O O Hf O Hf Hf O O O Hf Hf Hf O O O O O O Hf Hf Hf O O Hf O O O O O O Hf O O Li O O O O O Li V Li Li V Li O Li", "tags": "0001011101010110011000000001011011100000001011011100110001011111101111011222212112112211212122221211222212212112211212122211112221121112111112121111111111111111", "positions_angstrom": [[1.98, 3.914, 7.987], [7.871, 2.614, 8.105], [5.545, 5.747, 6.609], [5.639, 8.043, 10.598], [4.013, 0.08, 6.029], [1.22, 2.12, 14.104], [4.223, 5.913, 10.342], [1.131, 5.806, 11.537], [9.98, 6.447, 5.227], [7.106, 3.911, 12.955], [4.756, 4.007, 8.377], [7.69, 10.456, 12.32], [0.583, 4.335, 8.717], [7.039, 9.921, 9.753], [2.644, 8.438, 11.626], [0.914, 9.46, 8.966], [7.845, 2.907, 6.49], [2.322, 5.019, 12.279], [2.179, 10.361, 9.54], [8.814, 4.104, 5.969], [8.344, 1.584, 5.654], [6.611, 7.559, 8.286], [1.002, 4.284, 5.573], [5.262, 9.753, 6.645], [1.362, 9.98, 6.453], [8.335, 0.04, 6.177], [10.143, 5.045, 6.068], [0.913, 0.028, 12.065], [5.351, 8.254, 6.022], [5.847, 4.868, 13.592], [0.32, 1.006, 13.201], [2.798, 0.661, 8.28], [10.427, 5.861, 12.623], [7.441, 0.526, 10.886], [2.422, 2.443, 12.989], [9.176, 7.733, 5.866], [5.084, 4.227, 6.807], [10.095, 8.07, 7.162], [2.203, 3.553, 6.399], [0.196, 9.522, 7.518], [6.27, 3.27, 6.239], [4.989, 9.603, 8.232], [3.212, 3.668, 12.334], [9.394, 0.018, 7.432], [8.819, 1.051, 10.095], [4.628, 4.38, 9.937], [2.123, 1.965, 6.094], [4.959, 6.871, 11.464], [10.146, 9.607, 11.791], [6.126, 4.339, 10.515], [6.756, 10.362, 6.516], [8.835, 9.25, 5.248], [3.842, 7.662, 12.348], [5.371, 10.492, 15.315], [10.26, 2.956, 8.889], [2.582, 0.539, 6.681], [6.294, 7.138, 6.739], [3.11, 9.26, 10.277], [7.734, 7.048, 6.058], [5.876, 6.157, 12.565], [8.5, 3.501, 10.696], [7.037, 3.385, 11.406], [9.272, 5.752, 14.98], [1.543, 7.341, 11.197], [1.5, 0.76, 10.708], [10.331, 5.324, 7.67], [3.661, 3.372, 10.772], [0.76, 5.064, 10.141], [8.831, 2.533, 9.419], [4.528, 3.986, 13.212], [3.7, 4.014, 5.991], [6.019, 8.772, 9.226], [1.819, 9.92, 18.854], [1.772, 7.27, 21.245], [5.27, 0.587, 22.773], [0.022, 0.901, 20.946], [5.269, 3.394, 22.711], [3.601, 2.091, 17.149], [8.773, 2.02, 21.24], [5.263, 0.828, 17.286], [1.478, 6.359, 15.212], [1.77, 0.588, 22.768], [3.548, 3.39, 18.655], [1.9, 1.212, 15.244], [5.273, 8.648, 22.719], [5.273, 7.271, 21.249], [0.005, 7.658, 17.156], [3.391, 10.023, 16.925], [3.523, 9.936, 22.344], [1.738, 7.432, 19.121], [0.024, 9.938, 22.342], [10.245, 5.055, 17.5], [3.521, 0.902, 20.953], [8.772, 5.835, 22.77], [5.267, 5.834, 22.772], [7.026, 8.679, 20.768], [1.775, 0.838, 17.327], [0.022, 6.154, 20.951], [8.815, 0.97, 17.144], [5.356, 7.434, 18.99], [1.77, 5.834, 22.766], [3.521, 6.154, 20.95], [1.768, 3.395, 22.705], [7.021, 6.155, 20.957], [7.33, 5.229, 17.68], [3.515, 3.424, 20.755], [0.019, 4.684, 22.335], [1.747, 2.15, 19.065], [0.021, 8.675, 20.764], [7.444, 8.781, 14.334], [0.148, 3.516, 18.634], [3.518, 4.684, 22.337], [5.27, 2.02, 21.244], [8.754, 2.611, 19.012], [10.156, 8.274, 14.204], [7.023, 9.937, 22.349], [6.94, 2.16, 17.109], [1.77, 2.019, 21.237], [7.101, 8.825, 18.67], [1.775, 8.646, 22.714], [8.77, 3.396, 22.709], [0.017, 3.425, 20.752], [9.012, 9.929, 13.716], [5.653, 6.232, 16.991], [10.45, 8.948, 18.643], [5.223, 9.962, 18.744], [7.02, 3.428, 20.758], [7.022, 0.905, 20.959], [8.773, 8.647, 22.722], [10.494, 2.32, 17.066], [8.73, 10.18, 18.811], [7.02, 4.685, 22.342], [6.892, 3.542, 18.559], [3.512, 8.679, 18.535], [8.732, 7.601, 19.161], [8.776, 0.588, 22.77], [1.431, 6.322, 17.4], [5.29, 2.221, 19.139], [5.86, 5.246, 15.131], [7.066, 10.117, 16.991], [3.418, 7.026, 17.157], [3.53, 8.678, 20.763], [0.045, 10.314, 17.087], [8.773, 7.274, 21.25], [8.829, 0.689, 15.163], [1.999, 4.642, 18.469], [8.832, 6.446, 17.469], [0.302, 3.374, 14.349], [2.134, 9.588, 12.657], [5.105, 7.839, 15.398], [6.52, 1.861, 11.081], [4.977, 4.614, 18.091], [9.669, 9.779, 10.061], [10.491, 6.616, 14.331], [3.444, 0.056, 14.998], [9.445, 4.274, 13.406], [6.321, 9.012, 15.556], [10.073, 3.99, 15.898], [7.044, 7.734, 16.916], [3.297, 7.25, 15.242]]}, "structure_after_r2SCAN": {"cell_angstrom": [10.5, 10.5, 28.0], "elements": "O O O O O Si O Si O O O O Si O Si O Si O Si O O O O Si O Si Si Si O Si O O O Si O Si Si O Si Si O O Si O O Si O Si O O O O O O O Si Si O O O O Si O O O O O O Si O O Si O Hf O O O O Hf Hf O O Hf O O Hf O O Hf O Hf O O O O O Hf O Hf O O O O O O O Hf O O O Hf Hf Hf O O Hf O Hf Hf O O O Hf Hf Hf O O O O O O Hf Hf Hf O O Hf O O O O O O Hf O O Li O O O O O Li V Li Li V Li O Li", "tags": "0001011101010110011000000001011011100000001011011100110001011111101111011222212112112211212122221211222212212112211212122211112221121112111112121111111111111111", "positions_angstrom": [[1.98, 3.914, 7.987], [7.871, 2.614, 8.105], [5.545, 5.747, 6.609], [5.656, 8.042, 10.61], [4.013, 0.08, 6.029], [1.062, 2.068, 13.964], [4.195, 5.945, 10.302], [1.101, 5.821, 11.517], [9.98, 6.447, 5.227], [7.054, 3.858, 12.894], [4.756, 4.007, 8.377], [7.565, 10.459, 12.244], [0.583, 4.335, 8.717], [7.078, 9.896, 9.677], [2.599, 8.451, 11.597], [0.914, 9.46, 8.966], [7.845, 2.907, 6.49], [2.297, 5.038, 12.256], [2.161, 10.376, 9.543], [8.814, 4.104, 5.969], [8.344, 1.584, 5.654], [6.611, 7.559, 8.286], [1.002, 4.284, 5.573], [5.262, 9.753, 6.645], [1.362, 9.98, 6.453], [8.335, 0.04, 6.177], [10.143, 5.045, 6.068], [0.769, -0.026, 11.978], [5.351, 8.254, 6.022], [5.772, 4.772, 13.53], [0.143, 0.985, 13.051], [2.798, 0.661, 8.28], [10.361, 5.883, 12.546], [7.407, 0.53, 10.809], [2.285, 2.434, 12.878], [9.176, 7.733, 5.866], [5.084, 4.227, 6.807], [10.095, 8.07, 7.162], [2.203, 3.553, 6.399], [0.196, 9.522, 7.518], [6.27, 3.27, 6.239], [4.989, 9.603, 8.232], [3.123, 3.645, 12.269], [9.394, 0.018, 7.432], [8.814, 1.048, 10.071], [4.584, 4.401, 9.925], [2.123, 1.965, 6.094], [4.921, 6.878, 11.458], [10.034, 9.526, 11.668], [6.085, 4.352, 10.489], [6.756, 10.362, 6.516], [8.835, 9.25, 5.248], [3.808, 7.695, 12.319], [5.235, 10.307, 15.122], [10.26, 2.956, 8.889], [2.582, 0.539, 6.681], [6.294, 7.138, 6.739], [3.108, 9.286, 10.27], [7.734, 7.048, 6.058], [5.795, 6.1, 12.544], [8.472, 3.511, 10.671], [6.992, 3.369, 11.341], [9.13, 5.689, 14.84], [1.536, 7.336, 11.132], [1.427, 0.757, 10.676], [10.331, 5.324, 7.67], [3.578, 3.391, 10.699], [0.748, 5.065, 10.124], [8.832, 2.532, 9.418], [4.475, 3.881, 13.107], [3.7, 4.014, 5.991], [6.012, 8.761, 9.227], [1.659, 9.71, 18.651], [1.606, 7.034, 21.038], [5.104, 0.351, 22.566], [-0.144, 0.664, 20.74], [5.103, 3.158, 22.504], [3.451, 1.88, 16.932], [8.607, 1.784, 21.034], [5.114, 0.636, 17.092], [1.389, 6.241, 15.032], [1.604, 0.351, 22.561], [3.395, 3.158, 18.452], [1.732, 1.102, 15.058], [5.108, 8.411, 22.512], [5.107, 7.035, 21.043], [-0.123, 7.462, 16.916], [3.196, 9.804, 16.69], [3.357, 9.7, 22.138], [1.558, 7.212, 18.917], [-0.142, 9.702, 22.136], [10.083, 4.876, 17.344], [3.356, 0.665, 20.746], [8.606, 5.599, 22.564], [5.101, 5.597, 22.566], [6.86, 8.443, 20.561], [1.601, 0.636, 17.128], [-0.144, 5.917, 20.744], [8.649, 0.818, 17.039], [5.216, 7.209, 18.787], [1.604, 5.598, 22.559], [3.356, 5.918, 20.744], [1.602, 3.158, 22.499], [6.855, 5.919, 20.751], [7.171, 5.059, 17.582], [3.349, 3.188, 20.549], [-0.147, 4.447, 22.128], [1.591, 1.929, 18.856], [-0.144, 8.438, 20.558], [7.317, 8.623, 14.136], [0.002, 3.318, 18.438], [3.352, 4.448, 22.13], [5.105, 1.784, 21.037], [8.592, 2.368, 18.786], [10.088, 8.258, 14.117], [6.857, 9.701, 22.142], [6.763, 1.984, 16.909], [1.605, 1.783, 21.03], [6.956, 8.626, 18.483], [1.609, 8.409, 22.507], [8.605, 3.16, 22.502], [-0.149, 3.189, 20.545], [8.859, 9.838, 13.628], [5.492, 6.068, 16.905], [10.286, 8.725, 18.435], [5.044, 9.737, 18.524], [6.854, 3.192, 20.551], [6.856, 0.669, 20.752], [8.608, 8.41, 22.516], [10.333, 2.148, 16.863], [8.568, 9.977, 18.648], [6.854, 4.449, 22.135], [6.718, 3.342, 18.377], [3.34, 8.494, 18.333], [8.585, 7.39, 18.943], [8.611, 0.352, 22.563], [1.293, 6.115, 17.222], [5.126, 1.983, 18.932], [5.765, 5.074, 15.07], [6.907, 9.936, 16.821], [3.281, 6.83, 16.993], [3.365, 8.442, 20.556], [-0.138, 10.131, 16.914], [8.607, 7.037, 21.044], [8.655, 0.588, 15.034], [1.857, 4.409, 18.224], [8.682, 6.242, 17.29], [0.148, 3.324, 14.209], [2.007, 9.574, 12.605], [4.978, 7.659, 15.219], [6.481, 1.866, 10.932], [4.819, 4.39, 17.906], [9.521, 9.675, 9.973], [10.371, 6.592, 14.275], [3.301, -0.048, 14.822], [9.323, 4.297, 13.298], [6.188, 8.826, 15.377], [9.83, 3.842, 15.758], [6.916, 7.56, 16.716], [3.147, 7.22, 15.14]]}, "run_times": ["melt and quench of 2 cells with the learned potential PET-MAD, 64 runs (160 atoms): 2,052 to 5,844 s each on 4 vCPUs (AMD EPYC, Intel Xeon).", "r²SCAN relaxation, 127 runs (160 atoms): 99 to 671 s each on 16 vCPUs (AMD EPYC, Intel Xeon).", "HSE06 single point, 4 runs (160 atoms): 463 to 882 s each on 16 vCPUs (AMD EPYC, Intel Xeon)."]}